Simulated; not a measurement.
{"formula": "Li2MnPaSe4", "space_group": "I-4m2", "property": "relaxed structure and formation energy", "method": {"name": "r²SCAN", "program": "dft", "known_error": "On compounds of Pa to Cm in our tests, with or without rVV10, it missed over 50 measured formation enthalpies by 0.07 to 0.08 eV per atom and 147 volumes by 2.2% on average. Its competing phases and elements may have used any of our builds. Put on one zero, their energies agreed within 0.13 meV per atom in nine of ten, but about one magnetic run in fifty ended in another state."}, "notes": ["A learned potential took the relaxation's first steps, and DFT finished it. No distortion of lower symmetry was looked for, except any that an order of spins or orbitals brings, so the crystal may be unstable against one.", "In our tests the cohesive energies of 22 transition metals missed by 0.4 eV per atom on average, and a compound carries its elements' errors in proportion.", "In our tests the cohesive energies of Th to Cm missed by up to 1 eV per atom.", "A label such as Li1 counts that element's sites, in the structure's order.", "A partly filled 5f shell has several states in r²SCAN, and a calculation can end in one that is up to 0.1 eV per atom above the lowest, with another gap and another ranking of the magnetic orders.", "The moments on protactinium are the spins alone, without the orbital moment, which opposes the spin and is usually as large or larger. The real moments on protactinium, and their order, may be quite different, or they may vanish.", "Protactinium has no stable isotope, so this crystal is radioactive.", "Its gap is called direct or indirect in the zone of the magnetic cell, which is twice as large as the crystal's primitive cell and folds its bands. r²SCAN puts the filled 5f levels of protactinium too high and the empty ones too low, so the real gap may be much wider than r²SCAN's.", "r²SCAN can choose the wrong magnetic order, or give one to a crystal that really has none."], "values": {"formation_energy_eV_per_atom": -1.377, "cohesive_energy_eV_per_atom": 4.24, "band_gap_eV": 0.61, "gap_is_direct": true, "least_direct_gap_eV": 0.61, "density_g_per_cm3": 5.7, "volume_Å3_per_atom": 22.41, "magnetic_order": "antiferromagnetic", "kind_of_order_is_decided_in_this_method": true, "net_moment_μB_per_formula_unit": 0.0, "dimensions_of_bonding": 3, "is_polar": false, "nearest_neighbours_Å": {"Mn–Se": 2.68, "Li–Se": 2.76, "Pa–Se": 2.8}, "neighbours": {"Li1": "6 Se (4 at 2.84 and 2 at 2.88 Å) [LiSe₆ octahedron]", "Li2": "6 Se (2 at 2.76 and 4 at 2.84 Å) [LiSe₆ octahedron]", "Mn": "6 Se (2 at 2.68 and 4 at 2.84 Å) [MnSe₆ octahedron]", "Pa": "6 Se (2 at 2.80 and 4 at 2.84 Å) [PaSe₆ octahedron]", "Se1": "1 Mn at 2.68 Å, 3 Li (2 at 2.84 and 1 at 2.88 Å) and 2 Pa at 2.84 Å", "Se2": "3 Li (1 at 2.76 and 2 at 2.84 Å), 1 Pa at 2.80 Å and 2 Mn at 2.84 Å"}, "shortest_distances_of_other_pairs_Å": {"Li–Li": 3.97, "Li–Mn": 3.97, "Li–Pa": 3.97, "Mn–Pa": 3.97}}, "structure": {"cell": {"a": 5.678, "c": 11.123}, "sites": [["Li", "2a", 0, 0, 0], ["Li", "2c", 0, 0.5, 0.25], ["Mn", "2b", 0, 0, 0.5], ["Pa", "2d", 0, 0.5, 0.75], ["Se", "4e", 0, 0, 0.2592], ["Se", "4f", 0, 0.5, 0.0018]], "relaxed_in": "r²SCAN", "before_relaxation": {"source": "a calculated one from the Alexandria database", "space_group": "I-4m2", "cell": {"a": 5.637, "c": 10.99}, "sites": [["Li", "2a", 0, 0, 0], ["Li", "2c", 0, 0.5, 0.25], ["Mn", "2b", 0, 0, 0.5], ["Pa", "2d", 0, 0.5, 0.75], ["Se", "4e", 0, 0, 0.2553], ["Se", "4f", 0, 0.5, 0.0025]]}}, "notes_on_the_results": {"notes": ["Through its 6 Se, Li1 shares edges with 4 Li, 4 Mn and 4 Pa, and corners with 4 Li (Li–Se–Li 179°) and 2 Mn. Through its 6 Se, Li2 shares edges with 4 Li, 4 Mn and 4 Pa, and corners with 4 Li (Li–Se–Li 176°) and 2 Pa. Through its 6 Se, Mn shares edges with 8 Li and 4 Pa, and corners with 2 Li and 4 Mn (Mn–Se–Mn 179°). Through its 6 Se, Pa shares edges with 8 Li and 4 Mn, and corners with 2 Li and 4 Pa (Pa–Se–Pa 176°).", "The formation energy is relative to bcc Li, antiferromagnetic δ-Mn (lower in r²SCAN than its usual form), tetragonal Pa and trigonal Se.", "No energy above the hull was calculated in this method.", "The gap can differ in other magnetic orders that lie close in energy.", "The d and f electrons can settle in several states here, and a plain start needn't reach the lowest. So after a first relaxation and search of the magnetic orders, the DFT code searched for it, on coarse settings and with no symmetry imposed. The r²SCAN structure and order were then found again, starting from that search's orbitals. A lower state may still exist, as in a larger cell. Each search of the orbitals was also tried with a negligible U, of 10⁻⁶ eV, which can change where it ends. The crystal isn't compared with competing phases, since their orbitals weren't searched in that way. The ground state wasn't run with spin–orbit coupling."]}, "run_times": {"relaxation_and_ground_state": ["The learned potential PET-OMat, first guess at the structure, which DFT may not use (8 atoms): 8 s on 4 vCPUs (Intel Xeon).", "r²SCAN single point, 2 runs (8 atoms, spin-polarised): 19 s (75 k-points) and 29 s (245 k-points, light settings) on 4 vCPUs (Intel Xeon).", "r²SCAN single point, 5 runs (16 atoms, spin-polarised): from 18 s (128 k-points, light settings) to 57 s (120 k-points) on 16 vCPUs (Intel Xeon), summing to 2.5 min.", "r²SCAN relaxation (8 atoms, 245 k-points, spin-polarised, 7 steps): 2.2 min on 16 vCPUs (Intel Xeon).", "r²SCAN relaxation, 3 runs (spin-polarised): from 5.8 min (8 atoms, 200 k-points, 2 steps) to 15 min (16 atoms, 60 k-points, 5 steps) on 4 vCPUs (Intel Xeon), summing to 26 min.", "r²SCAN single point, 18 runs (spin-polarised): from 57 s (8 atoms, 245 k-points, light settings) to 4.3 min (16 atoms, 120 k-points) on 4 vCPUs (Intel Xeon), summing to 40 min.", "r²SCAN single point (16 atoms, 128 k-points, spin-polarised, light settings): 75 s on 16 vCPUs (Intel Xeon).", "r²SCAN relaxation (16 atoms, 60 k-points, spin-polarised, 5 steps): 53 s on 16 vCPUs (Intel Xeon).", "r²SCAN search for the lowest filling of the orbitals, 6 runs (spin-polarised, light settings): from 66 s (8 atoms, 16 k-points) to 6.7 min (16 atoms, 8 k-points) on 4 vCPUs (Intel Xeon), summing to 17 min.", "r²SCAN single point with band energies, 2 runs (16 atoms, 120 k-points, spin-polarised): 5.8 min (bands at 24 k-points) and 9.9 min (bands at 121 k-points) on 4 vCPUs (Intel Xeon).", "Together these used 8.4 vCPU-hours."]}}